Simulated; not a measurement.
{"film": "amorphous In–Ga oxide (In:Ga = 1:1)", "defect": "one added H", "method": "Plane-wave PAW DFT in VASP 6.6.1, with the potentials In_d, Ga_d_GW, Zn, O and H, at 450 eV, in a periodic amorphous cell of about 72 metal atoms, made self-consistent at the one k-point (¼, ¼, ¼). Each run begins with a rough one in PBEsol, which in a charged cell gives a BRMIX warning, as it starts from neutral atoms. Every run is a single point at a structure that r²SCAN relaxed in our DFT code, in a cell that a learned potential had quenched. A defect's structure is a minimum from a search about one site. It needn't be the lowest there, nor its charge the stable one. The cell has one defect for about 100 O, and a uniform background cancels any charge. Its O are matched to the perfect film's by the least movement, which also names any vacant site, and a distance from the defect is from the nearest of that site and its H. r²SCAN and LAK are meta-GGAs, and HSE06 is a screened hybrid. A quadrupole coupling, as NMR sees it, is C_Q = eQV_zz/h, where V_zz is the largest principal value in size of the electric field gradient at the nucleus, with the atoms at rest and no spin. η is that tensor's asymmetry, from 0 to 1, and near 1 the sign of C_Q means little. Q is 2.85783 for ²H, −25.58 for ¹⁷O, 772 for ¹¹⁵In, 107 for ⁷¹Ga and 122 for ⁶⁷Zn, in mb (Pyykkö, Mol. Phys. 116, 1328, 2018), the last good to 8%. The cores are frozen, so their polarisation is left out. The atoms described are any H, any hydroxyl's O, the nearest metal to any H on metal and, where electrons are trapped, the nearby metal or pair of metals whose spheres gain most s electrons in r²SCAN. Beside an H, those must also match the metals that hold the electrons in our DFT code. If that leaves no O or no metal, the most changed one is added, which is that within 4 Å whose 1s level the defect moves most, up or down. In, Ga and Zn count as bonded to O within 2.65, 2.35 and 2.5 Å, and to H within 2.45, 2.2 and 2.25, and H to O within 1.3.", "film's_making": "The film is modelled by 8 cubic, periodic and stoichiometric cells of 180 atoms, with no surface and no hydrogen of their own. A learned potential cooled each from a melt, at 10 K/ps from 1,900 to 700 K, at no pressure. r²SCAN relaxed the cells to zero pressure, though a cube keeps a shear stress of about 1 GPa, and aged them: it put a vacancy (neutral, and +2) or a proton at each O, or a hydride beside each metal atom, relaxed, undid that and relaxed again, and kept any form that was over 0.04 eV lower with no O–O or metal–metal bond. A wider search can still find lower ones. A sputtered or ALD film isn't made so, and its structure may differ.", "known_errors": "Against PySCF's r²SCAN with all electrons in 11 small molecules, the gradients at In, Ga and Zn were on average 10 to 12% too small with the usual potentials, and 2 to 4% with semicore ones, which free the next s and p shells. With either they were about 4% too small at O, and 3% too large at H. In four cells of amorphous InGaZnO₄, semicore potentials raised In's by 10%, Ga's by 9% and Zn's by 4%. No value here is corrected for that. In five defects' cells with the usual potentials, a cutoff of 600 eV or four k-points moved an element's in r²SCAN by under 1% on average. No larger cell was tried, and no second code has repeated a film.", "lab_check": "Against seven measured couplings of Zn, Ga and O in crystalline oxides and hydroxides, r²SCAN's median miss was 20%, which misses our bar of 15%, LAK's 20% and HSE06's 18%. r²SCAN's were 20 to 26% too small at three Ga, 43% at the one Zn, and up to 17% too large at three O. With semicore potentials, which we tried afterwards, its median miss was 18%. We found none at In or H, or in a film.", "series": "Quadrupole couplings: added H atoms in amorphous In–Ga oxide (In:Ga = 1:1)", "cell": {"name": "cell 7, site 133", "atoms_with_no_defect": "In36 Ga36 O108", "side_Å": 13.26, "film's_density_g/cm³": 6.02}, "charge": "−1", "hydrogen_is": "a hydroxyl", "atoms_within_4_Å_of_the_defect_or_described_below,_by_their_numbers_in_this_cell,_xyz_in_Å": "H 180: 0.00 0.00 0.00; O 178: -0.93 0.30 -0.15; In 1: 2.36 0.06 0.44; Ga 70: -0.76 2.26 -0.44; Ga 65: -1.93 0.41 1.48; O 164: -1.17 -1.33 1.91; O 123: -0.23 -2.66 -0.59; Ga 69: -0.14 -1.71 -2.15; O 133: -0.52 1.69 -2.28; O 141: 0.43 2.70 0.93; O 146: 1.28 -0.71 -2.70; Ga 64: -1.66 -2.59 0.67; Ga 44: 0.44 -1.27 2.96; O 102: -2.34 2.25 0.66; O 83: 1.97 -0.31 2.66; O 79: -1.04 1.13 2.95; O 155: -1.89 -1.32 -2.53; O 150: 2.95 -2.00 -0.02; In 34: -2.43 0.76 -2.66; In 28: 1.33 1.30 -3.32; O 177: 1.05 -2.98 2.38", "about_this_form": ["In r²SCAN this form's highest filled level lies over the conduction edge or within 0.3 eV of it, so in a larger cell the band may take its electrons.", "Its H is bonded as at charge +1, and metals nearby trap the two further electrons. Except in Ga-rich films with no In, such forms nearly always lie over their site's form at +1 in HSE06, even with the Fermi level at the conduction edge."], "nuclei": [{"nucleus": "²H of atom 180", "is": "a hydroxyl's H", "neighbours_(and_how_many_O_each_metal_has)": "nearest O at 0.989 and 2.60 Å; its O has Ga at 1.91 Å (5 O), Ga at 1.99 Å (5 O)", "C_Q_MHz": {"r²SCAN": 0.24, "LAK": 0.237, "HSE06": 0.24}, "η": {"r²SCAN": 0.01, "LAK": 0.02, "HSE06": 0.01}}, {"nucleus": "¹⁷O of atom 178", "is": "a hydroxyl's O", "neighbours_(and_how_many_O_each_metal_has)": "Ga at 1.91 Å (5 O), Ga at 1.99 Å (5 O); H at 0.989 Å", "from_the_defect_Å": 0.99, "in_the_perfect_film": "Ga at 1.94 Å (4 O), Ga at 1.97 Å (5 O), In at 2.04 Å (4 O)", "moved_from_there_Å": 1.49, "in_the_perfect_film_in_r²SCAN": {"C_Q_MHz": 5.71, "η": 0.58}, "C_Q_MHz": {"r²SCAN": -6.25, "LAK": -6.45, "HSE06": -6.12}, "η": {"r²SCAN": 0.26, "LAK": 0.21, "HSE06": 0.28}}, {"nucleus": "¹¹⁵In of atom 1", "is": "a metal with a share of the trapped electrons", "neighbours": "O at 2.13, 2.19 and 2.28 Å; nearest metal Ga at 3.42 Å", "from_the_defect_Å": 2.4, "in_the_perfect_film": "O at 2.04, 2.05, 2.11 and 2.11 Å; nearest metal Ga at 3.36 Å", "moved_from_there_Å": 0.08, "s_electrons_gained_in_r²SCAN": 0.29, "in_the_perfect_film_in_r²SCAN": {"C_Q_MHz": -322, "η": 0.46}, "C_Q_MHz": {"r²SCAN": -299, "LAK": -308, "HSE06": -316}, "η": {"r²SCAN": 0.22, "LAK": 0.21, "HSE06": 0.21}}], "other_atoms_within_4_Å": {"columns": "the atom (and its neighbours), its distance from the defect in Å, C_Q in MHz in the perfect film in r²SCAN, the same here in r²SCAN, LAK and HSE06, and η here in r²SCAN", "rows": ["Ga 70 (5 O) 2.42 12.7 13.8 13.7 14.2 0.34", "Ga 65 (5 O, was 4 O) 2.47 -11.6 -13.0 -13.2 -13.5 0.37", "O 164 (Ga3) 2.60 7.17 6.05 5.75 6.22 0.75", "O 123 (InGa2) 2.73 4.01 3.77 3.55 3.93 0.65", "Ga 69 (4 O) 2.75 22.2 23.3 23.4 24.1 0.68", "O 133 (In3Ga) 2.89 2.91 4.16 4.03 4.23 0.59", "O 141 (InGa2) 2.89 3.72 4.14 3.93 4.41 0.83", "O 146 (In2Ga) 3.07 4.16 4.38 4.12 4.59 0.92", "Ga 64 (4 O) 3.15 15.4 15.9 16.0 16.6 0.87", "Ga 44 (4 O) 3.25 16.8 18.3 18.4 19.0 0.78", "O 102 (In2Ga2) 3.31 3.48 -2.30 -2.23 -2.37 0.84", "O 83 (InGa2) 3.32 6.15 5.68 5.32 5.85 0.69", "O 79 (InGa2, was In2Ga2) 3.32 -2.86 4.12 3.90 4.27 0.53", "O 155 (In3Ga) 3.42 -3.36 3.17 2.99 3.22 0.52", "O 150 (InGa2) 3.57 5.61 5.14 4.76 5.34 0.74", "In 34 (5 O, was 6 O) 3.68 -202 -249 -246 -263 0.54", "In 28 (5 O) 3.81 159 141 138 148 0.75", "O 177 (InGa2) 3.95 -4.47 -4.35 -4.16 -4.45 0.89"]}, "run_times": ["r²SCAN ground state, with core levels and field gradients, in VASP, 2 runs (180 to 181 atoms): 663 to 940 s each on 16 vCPUs (AMD EPYC).", "LAK ground state, with core levels and field gradients, in VASP (181 atoms): 848 s on 16 vCPUs (AMD EPYC).", "HSE06 ground state, with core levels and field gradients, in VASP (181 atoms): 3,145 s on 16 vCPUs (AMD EPYC)."]}